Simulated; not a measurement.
{"formula": "FrRbAs3", "space_group": "Fmmm", "property": "spin–orbit splittings at the band edges", "method": {"name": "r²SCAN with spin–orbit coupling", "program": "dft", "known_error": "In our tests on 11 semiconductors with no atom heavier than tellurium, r²SCAN's split-off energies were typically 5% under the measured ones (in Carrier and Wei, arXiv:cond-mat/0403409), while its gaps are usually too narrow, and its spin splittings have had only one test against measurement (Sakano et al., arXiv:1205.3005)."}, "notes": ["The bands, and so the gap, were made self-consistent with spin–orbit coupling, with no atom moved.", "The crystal has an inversion, which with time reversal keeps every level twofold, so no band's spins are split.", "Coordinates of k are in the reciprocal axes of the conventional cell.", "The remaining notes are on the crystal's structure and ground state.", "Nearly all the compounds of Fr from which the hull is built are copies of like elements' compounds, so a missing competing phase is likelier than usual."], "caution": "The crystal's structure or ground state is in some doubt; see the notes after the results.", "structure": {"cell": {"a": 8.967, "b": 10.33, "c": 16.293}, "sites": [["Fr", "8f", 0.25, 0.25, 0.25], ["Rb", "8h", 0, 0.2402, 0], ["As", "8i", 0, 0, 0.3545], ["As", "16n", 0.2316, 0, 0.4268]], "relaxed_in": "r²SCAN+rVV10", "starting_structure": "a guess, made by putting other elements into another crystal's structure, with its cell estimated from like compounds, by learned potentials and a fit to DFT's volumes"}, "values": {"r²SCAN_gap_without_the_coupling_eV": 0.59, "r²SCAN_gap_with_the_coupling_eV": 0.59, "valence_top_at": "zone-boundary point k = (0, 1, 0)", "conduction_bottom_at": "near k = (0.27, 1, 0)", "valence_spin_splitting_meV": 0, "valence_spin_splitting_coefficient_α_eV_Å": 0, "conduction_spin_splitting_meV": 0, "conduction_spin_splitting_coefficient_α_eV_Å": 0}, "ground_state": {"method": "r²SCAN+rVV10", "program": "dft", "energy_above_hull_meV_per_atom": 1, "magnetic_order": "none"}, "notes_on_the_results": {"notes": ["Without the coupling, neither edge is a threefold level that lies clear of the other bands, so no split-off energy is given.", "The remaining notes are on the crystal's structure and ground state.", "At its size, the gap in r²SCAN+rVV10 is typically 20 to 40% too narrow, by our tests, and can be under half the real one."]}, "run_times": {"this_property": ["r²SCAN single point, 2 runs (10 atoms): 29 s (32 k-points) and 68 s (128 k-points) on 4 vCPUs (Intel Xeon).", "r²SCAN single point with band energies (10 atoms, 75 k-points, bands at 63 k-points): 14 s on 16 vCPUs (AMD EPYC).", "r²SCAN single point with band energies, 3 runs (10 atoms, 75 k-points): from 34 s (bands at 11 k-points) to 41 s (bands at 22 k-points) on 4 vCPUs (Intel Xeon), summing to 1.9 min.", "r²SCAN+SOC single point with band energies (10 atoms, 45 k-points, with a search for the band edges over many further k-points): 9.6 min on 16 vCPUs (Intel Xeon).", "Together these used 2.9 vCPU-hours."]}}